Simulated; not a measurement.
{"formula": "SrCaTiO4", "space_group": "I4mm", "property": "second-order optical susceptibility", "method": {"name": "r²SCAN perturbation theory to third order, for the electrons at low frequency with the ions held", "program": "The DFT code, with our own scripts for the figures over directions", "known_error": "In our tests on 17 crystals with gaps over 1.5 eV in r²SCAN, a main entry was typically 15% from the one measured with infrared light and at worst 3 times it, in NaNO₂, and small entries were far rougher."}, "notes": ["The response has local fields but no excitons, and keeps r²SCAN's own gap, which is about 2.4 eV on its k-mesh, though a mesh can miss the band edges.", "d is half of χ⁽²⁾, in Voigt's notation with x, y and z along a, b and c. Symmetry, and Kleinman's at low frequency, gives the entries that aren't listed, and all change sign in the inverted crystal.", "A powder's d is Kurtz and Perry's root mean square over orientations, which ignores phase matching. The largest d is a size, without its sign.", "Miller's ratio is the powder's d over the cube of the mean linear susceptibility.", "The remaining notes are on the crystal's structure and ground state.", "The gap in r²SCAN is typically 20 to 30% too narrow, by our tests."], "structure": {"cell": {"a": 3.854, "c": 12.252}, "sites": [["Sr", "2a", 0, 0, 0], ["Ca", "2a", 0, 0, 0.2915], ["Ti", "2a", 0, 0, 0.649], ["O", "2a", 0, 0, 0.4819], ["O", "2a", 0, 0, 0.806], ["O", "4b", 0, 0.5, 0.1496]], "relaxed_in": "r²SCAN", "starting_structure": "a calculated one from the Alexandria database"}, "values": {"powder_d_pm_per_V": 1.24, "largest_d_with_pump_and_harmonic_polarised_alike_pm_per_V": 1.47, "light_polarised_for_that_d": "at θ = 51° from z, at any φ", "d_pm_per_V": {"d31": -1.17, "d33": -0.52}, "refractive_indices_for_light_polarised": {"across c": 2.155, "along c": 2.12}, "miller_ratio_pm_per_V": 0.027}, "ground_state": {"method": "r²SCAN", "program": "dft", "energy_above_hull_meV_per_atom": 53, "magnetic_order": "none"}, "run_times": {"this_property": ["r²SCAN DFPT Raman tensors and χ⁽²⁾ with their ground state (7 atoms, 6×6×6 k-mesh, further k-points of its own for the field's response): 58 s on 16 vCPUs (Intel Xeon)."]}}